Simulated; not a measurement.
{"formula": "Y4Ga2O", "space_group": "P2_1/m", "property": "Bader charges", "method": {"name": "r²SCAN, with Bader's analysis of the density", "program": "our DFT code", "known_error": "In our tests on over 100 crystals, our DFT code's and VASP's mean charges of an element differed by 0.01 e in the median, and by about 0.3 e at most, in perchlorates, where our DFT code's match a calculation with all the electrons."}, "notes": ["Sites are numbered by element in the order of the structure's list, and are given only where an element's atoms differ by 0.05 e or more.", "A Bader charge is not an oxidation state: in a salt it's usually smaller, and in an alloy it also counts how the atoms share the space.", "Our own script averages the atoms' charges, and gives any maximum of the density on a bond between two like atoms of a non-metal or metalloid to those atoms."], "caution": "Some of these results are doubtful; see the notes after them.", "values": {"mean_charges_e": null}, "structure": {"cell": {"a": 6.399, "b": 6.742, "c": 8.376, "beta": 109.05}, "sites": [["Y", "2e", 0.0637, 0.25, 0.3643], ["Y", "2e", 0.0975, 0.25, 0.9247], ["Y", "4f", 0.4919, 0.5039, 0.7388], ["Ga", "2e", 0.6996, 0.25, 0.0381], ["Ga", "2e", 0.7633, 0.25, 0.5718], ["O", "2e", 0.2691, 0.25, 0.1981]], "relaxed_in": "r²SCAN", "starting_structure": "a calculated one from the Alexandria database"}, "ground_state": {"method": "r²SCAN", "program": "our DFT code", "energy_above_hull_meV_per_atom": 60, "magnetic_order": "ferromagnetic", "kind_of_order_is_decided_in_this_method": false}, "notes_on_the_results": {"notes": ["A run for this analysis departs from the ground state's: a moment differs by 0.36 μB. So one of the two isn't converged, or they are in different states. For that reason its figures, which follow, don't count as the crystal's values.", "Bader charges, in e, as each element's mean: Y +1.56, Ga −2.38 and O −1.48.", "Where an element's atoms differ, their charges by site are: Y1 +1.57, Y2 +1.62 and Y3 +1.53.", "The atoms' regions have mean volumes, in Å³, of: Y 18.9, Ga 40.7 and O 13.7.", "The remaining notes are on the crystal's structure and ground state.", "The magnetic order is undecided, since no order with opposed spins was tried. DFT often gives a metal weak moments that the real one lacks, so this one's may not be real."]}, "run_times": {"this_property": ["Our DFT code, r²SCAN single point with Bader charges, 2 runs (14 atoms, 240 k-points, spin-polarised): 84 to 92 s each on 16 vCPUs (AMD EPYC)."]}}